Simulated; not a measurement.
{"title": "Selective deposition: binding and first reactions of SiH(NMe₂)₃ [tris(dimethylamino)silane] on bare Ru(0001)", "notation": "A star marks what is bound to the surface. NMe₂ is dimethylamido.", "series": [{"series": "Selective deposition: SiH(NMe₂)₃ [tris(dimethylamino)silane] on each surface", "what_changes": "the surface"}, {"series": "Selective deposition: each precursor on bare Ru(0001)", "what_changes": "the precursor"}], "method": {"slab": "The slab was cut from the bulk crystal, with 4 atomic layers. The lowest 2 are held at the bulk's places. For this record DFT relaxed all but the 32 held atoms of the slab's 64 (Ru₆₄), in a periodic cell of 10.79 by 10.79 Å at 120° (1.01 nm²) that is 27.5 Å high.", "dft": "Plane-wave PAW DFT, with a cutoff of 510 eV (around which the plane waves fade out), a 3×3 mesh of k-points shifted from Γ by 0.5 and 0.5 of a step, Gaussian smearing of 0.2 eV and a dipole correction. Each gas is one molecule in a box, at the same cutoff. Structures were converged on r²SCAN+rVV10's own forces, to 0.03 eV/Å unless a doubt says otherwise, by our optimiser, in which a learned potential only chooses the next point. Each energy is then a single point with a search for lower electronic states, magnetic ones included. The values in optB88-vdW, rev-vdW-DF2 and RPBE are such single points on r²SCAN+rVV10's structures, and not those methods' own minima or saddles. RPBE has no dispersion term, so can put a state that dispersion binds, as it does a large adsorbed molecule, far too high.", "search_for_poses": "Poses of the whole molecule were proposed by the learned potential PET-MAD-S 1.6.0 and another learned potential, from 240 starts and by brief heating. DFT relaxed 6 of the lowest. The bound state is the lowest that stayed whole, of those and of the reactions' own starts, and a lower one may exist.", "search_for_reactions": "The sorts of reaction were chosen by rule, from the molecule's groups and the face's sites. Each was searched with the potential PET-MAD (PET-MAD-S 1.6, learned from r²SCAN without spin), with D3(BJ) added, from many docked starts at a few sites of each kind and from the lowest poses, by climbing from half-made bonds and by driving them. DFT followed the likeliest paths of the likeliest sorts, going by their tops and by how firmly their products are held. A product is its own path's, and a lower one may lie at another site. No barrier was searched for between the gas, the bound state and a path's own start. A lower path, or another reaction altogether, may exist.", "states": "All of these are r²SCAN+rVV10's, unless a key names another method. An atom's number is its place in the cell, and a bonded neighbour is any atom within about 1.3 times the sum of the covalent radii, which at a saddle can be a mere contact. Energies count from the surface before the step, with any arriving gas far away. An imaginary wavenumber is from DFT's curvature along a direction that the optimiser's model gave, so its size is a lower limit. Where a molecule has no bound empty level, its LUMO is a state of its box. A d band's centre is taken from 10 eV below the Fermi level to 5 eV above. The dipole is the whole cell's, and is positive where its positive end is on top. Positions are those of the molecule and the atoms that hold it, with the vacuum along +z."}, "known_errors": ["This method's transition states missed our check against measurements: r²SCAN+rVV10 put 18 of 19, mostly of small molecules on silicon and metals, lower against the gas than experiments do, and was off by 0.38 eV on average (76% of their mean size, or 3.7 decades in a rate at 250 °C), and rev-vdW-DF2 by 0.30 eV (59%). A second check judged r²SCAN+rVV10's mean errors by pass marks that we fixed beforehand. Its measurements are mostly of small molecules, and its desorptions mostly of weakly bound ones, near 200 K. The 55 free-energy barriers to desorption from metals were 22% off, mostly too high, which passes, but is no better than guessing one value for all (rev-vdW-DF2 was 30% off, mostly too low, and misses). Without Au and Ag r²SCAN+rVV10's error is 32%, which would miss. The 31 on bare oxides and graphite were 18% off, which passes (rev-vdW-DF2 was 29% off, and misses). The 20 prefactors of desorption were 1.5 decades off, mostly too high, which only just passes, but is no better than guessing one value for all. The 16 free-energy barriers to a first reaction on metals were 26% off, mostly too low, which misses (rev-vdW-DF2 was 26% off, mostly too low, and misses). The 14 free-energy barriers to a layer's decomposition on metals were 51% off, mostly too high, which misses, and is no better than guessing one value for all (rev-vdW-DF2 was 50% off, and misses). The worst was four times too high, in a perfect layer that left its fragments no free site, and 3 more layers gave no value. The 10 chances that a precursor reacts at a collision were 4.2 decades off, too high in 8, which misses, and is no better than guessing one value for all (rev-vdW-DF2 was 4.0 decades off, too high in 8, and misses). About half of those references are our estimates from the dose that saturates a face, whereas the calculation is for its best site. The 12 chances that H₂ or CH₄ reacts at a collision with a metal were 1.6 decades off, too high in 12, which passes (rev-vdW-DF2 was 1.0 decades off, too high in 10, and passes). The 43 full layers' densities were 27% off, which misses. On metals the outcome was right for 42 of 43 molecules that react on heating, and 18 of 27 that leave whole, which misses. Another 5 of its slowest cases hadn't ended. No rate was checked for a precursor of Mo, Ru or Hf, on a native oxide, or for any precursor on a layer.", "In r²SCAN+rVV10, 39 bound states moved by 0.02 eV on average (1% of the binding), and by 0.2 eV at most. The tops of 34 fastest reactions moved by 0.11 eV (11% of the barrier): four were lower by 0.1 to 0.5 eV, and three were higher, the worst by 0.8 and 1.2 eV. Once a slower reaction's top fell by 0.5 eV, which made it the fastest. Both searches share their potentials and their rules for sites, so they can miss the same path.", "Outside the rates, energies are electronic ones, extrapolated to no smearing, with no zero-point, thermal or entropy terms and no spin–orbit coupling. They hold for this slab and coverage, and the slab's size wasn't varied for this case.", "The face is one ideal slab, without steps, defects or impurities other than any that its description names, and it carries one such molecule in each cell.", "These are calculated steps on ideal slabs, and no forecast of whether or where a film grows, even where the methods agree. A rule that we built on such steps called 22 of 50 published cases of selective deposition rightly (44%), where always saying “no selectivity” gets 25."], "binding": {"value": {"quantity": "adsorption energy, which is negative where it binds. With its sign turned it's the barrier to desorption, if none lies in the way of adsorption", "eV": {"r²SCAN+rVV10": -2.13, "optB88-vdW": -1.58, "rev-vdW-DF2": -1.63, "RPBE": 1.34}, "agreement": "The slab's 3 methods with dispersion agree on the sign, and span 0.55 eV, or 26% of r²SCAN+rVV10's value. RPBE, without dispersion, has the opposite sign to r²SCAN+rVV10."}, "relaxed_poses_above_the_lowest_in_r²SCAN+rVV10_eV": "0.00 (it reacted), 0.00 (it reacted), 1.33 (it reacted), 1.58, 1.84, 1.89. These are the relaxations' own energies, before any search for a lower magnetic state.", "held_by": "3 bonds between its N and the face's Ru", "shortest_distances_Å": {"its N to the face's Ru": 2.23}, "its_most_stretched_bond": "Si–N, by 5%", "states": {"the surface alone": {"bonded_neighbours_Å": {"Ru57": "9 Ru at 2.57 to 2.70", "Ru60": "9 Ru at 2.57 to 2.70"}, "bader_charges_e": {"Ru57": -0.06, "Ru60": -0.06}, "work_function_eV": 5.15, "d_band_centres_from_the_fermi_level_eV": {"Ru57": -1.65, "Ru60": -1.65}, "dipole_e_Å": 0.02}, "the free molecule": {"bonded_neighbours_Å": {"Si65": "H66 1.49, N68 1.71, N86 1.72, N77 1.72", "N77": "C78 1.45, C76 1.45, Si65 1.72", "N86": "C87 1.44, C85 1.45, Si65 1.72"}, "bader_charges_e": {"Si65": 3.12, "N77": -1.54, "N86": -1.54}, "homo_lumo_gap_eV": {"r²SCAN+rVV10": 4.7}}, "the bound molecule": {"bonded_neighbours_Å": {"Ru57": "N77 2.23, 9 Ru at 2.63 to 2.79", "Ru60": "N86 2.23, 9 Ru at 2.63 to 2.79", "Si65": "H66 1.52, N77 1.81, N86 1.81, N68 1.81", "N77": "C76 1.48, C78 1.49, Si65 1.81, Ru57 2.23", "N86": "C87 1.48, C85 1.49, Si65 1.81, Ru60 2.23"}, "bader_charges_e": {"Ru57": 0.06, "Ru60": 0.06, "Si65": 2.94, "N77": -1.44, "N86": -1.44, "sum over the atoms from the gas": -0.01}, "work_function_eV": 3.16, "dipole_e_Å": 1.12}}, "vibrations": {"method": "r²SCAN+rVV10, harmonic, with imaginary wavenumbers written as negative", "moving_atoms": "C6H19N3Si", "zero_point_energy_less_the_reactants_eV": 0.05, "wavenumbers_per_cm": [3153, 3152, 3150, 3048, 3047, 3045, 3044, 3042, 3041, 3020, 3018, 3018, 2966, 2963, 2963, 2937, 2937, 2937, 1997, 1518, 1501, 1501, 1479, 1469, 1469, 1453, 1453, 1444, 1440, 1437, 1437, 1432, 1432, 1420, 1404, 1404, 1397, 1209, 1207, 1206, 1168, 1158, 1158, 1107, 1107, 1099, 1099, 1094, 1087, 1010, 1010, 1000, 914, 914, 903, 893, 892, 696, 695, 662, 548, 521, 521, 424, 424, 411, 356, 356, 285, 275, 274, 238, 237, 223, 202, 202, 201, 184, 183, 179, 152, 151, 148, 115, 74, 74, 30]}, "positions_Å": "Ru57 6.70 0.81 12.41; Ru60 8.08 -1.61 12.41; Ru61 9.49 0.80 12.41; Si65 8.09 0.00 14.89; H66 8.09 0.00 16.41; C67 9.88 2.10 15.30; N68 9.69 0.79 14.63; C69 10.82 -0.02 15.14; H70 9.26 2.88 14.86; H71 10.92 2.41 15.14; H72 9.68 2.02 16.38; H73 10.92 -0.96 14.59; H74 10.71 -0.22 16.21; H75 11.75 0.53 14.96; C76 6.74 2.38 15.14; N77 6.60 1.00 14.63; C78 5.37 0.50 15.30; H79 6.97 2.39 16.21; H80 5.80 2.91 14.96; H81 7.51 2.94 14.59; H82 4.59 1.25 15.14; H83 5.54 0.37 16.37; H84 5.01 -0.42 14.85; C85 9.01 -2.60 15.30; N86 7.96 -1.78 14.63; C87 6.69 -2.35 15.13; H88 9.99 -2.45 14.86; H89 8.75 -3.65 15.14; H90 9.03 -2.39 16.38; H91 6.57 -2.15 16.21; H92 5.83 -1.97 14.59; H93 6.71 -3.43 14.96"}, "reactions": [{"sort": "scission of its Si–H bond", "equation": "SiH(NMe₂)₃ → Si(NMe₂)₃* + H*", "reacting_bonds": {"where_the_path's_search_began": "with the molecule's Si brought to a Ru atom bonded to nine Ru, and its H to a Ru atom bonded to nine Ru", "bonds_to_break": ["Si65–H66"], "pairs_that_the_search_drew_together": ["Si65–Ru55", "H66–Ru51"]}, "outcome": "No barrier was found along this path. DFT followed it downhill to the reacted state. It starts 0.62 eV below the reactants apart, with the gas's nearest atom 3.4 Å from one of the surface's.", "values": [{"quantity": "reaction energy with all the products on the surface, from the reactants apart", "eV": {"r²SCAN+rVV10": -3.76, "optB88-vdW": -3.07, "rev-vdW-DF2": -3.2, "RPBE": -0.61}, "agreement": "The slab's 3 methods with dispersion agree on the sign, and span 0.69 eV, or 18% of r²SCAN+rVV10's value. RPBE, without dispersion, has the same sign as r²SCAN+rVV10."}], "states": [{"state": "the path's start", "is": "no minimum, but the point from which DFT's free relaxation began, as the potential's search placed it", "energy_eV": -0.62, "lengths_Å": {"Si65–H66": 1.5, "Si65–Ru55": 4.56, "H66–Ru51": 3.42}}, {"state": "the path's end", "is": "a minimum", "energy_eV": -3.76, "lengths_Å": {"Si65–H66": 2.9, "Si65–Ru55": 2.78, "H66–Ru51": 1.78}, "bonded_neighbours_Å": {"Ru51": "H66 1.78, Si65 2.36, 9 Ru at 2.65 to 2.77", "Ru55": "N68 2.21, 9 Ru at 2.60 to 2.80", "Si65": "N86 1.74, N77 1.84, N68 1.84, Ru51 2.36", "H66": "Ru51 1.78, Ru63 1.89, Ru52 1.94"}, "bader_charges_e": {"Ru51": -0.23, "Ru55": 0.11, "Si65": 2.34, "H66": -0.26, "sum over the atoms from the gas": -0.11}, "work_function_eV": 3.49, "dipole_e_Å": 0.93, "other_bonds_since_the_reactants": "Ru50–N77, Ru51–Si65, Ru52–H66, Ru55–N68 and Ru63–H66 formed"}], "positions_Å": {"the path's end": "Ru50 -0.03 3.07 12.38; Ru51 -1.32 5.45 12.41; Ru52 -2.70 7.82 12.32; Ru55 1.39 5.49 12.37; Ru63 -4.09 5.43 12.32; Si65 -0.33 4.89 14.47; H66 -2.67 6.16 13.33; C67 1.30 6.95 15.11; N68 1.38 5.58 14.58; C69 2.54 4.95 15.22; H70 1.23 6.93 16.20; H71 0.42 7.48 14.72; H72 2.19 7.52 14.81; H73 2.79 4.00 14.76; H74 2.37 4.81 16.30; H75 3.42 5.60 15.09; C76 -1.51 2.54 15.08; N77 -0.21 3.06 14.61; C78 0.82 2.23 15.26; H79 -2.35 3.11 14.66; H80 -1.59 2.61 16.17; H81 -1.62 1.49 14.78; H82 0.81 2.36 16.35; H83 1.81 2.44 14.87; H84 0.60 1.18 15.04; C85 -0.58 4.93 17.22; N86 -1.09 5.39 15.95; C87 -2.01 6.49 16.12; H88 0.15 4.13 17.10; H89 -1.39 4.55 17.86; H90 -0.09 5.74 17.78; H91 -1.53 7.33 16.65; H92 -2.35 6.87 15.15; H93 -2.89 6.19 16.70"}}], "other_sorts_that_were_searched": [{"sort": "scission of its Si–NMe₂ bond", "equation": "SiH(NMe₂)₃ → SiH(NMe₂)₂* + NMe₂*", "outcome": "The potential ranked it behind those above, so DFT didn't follow it."}, {"sort": "scission of one of its C–H bonds", "equation": "SiH(NMe₂)₃ → C₆H₁₈N₃Si* + H*, by C–H scission", "outcome": "The potential ranked it behind those above, so DFT didn't follow it."}], "rates": {"about": "Rates are by transition-state theory, from each named method's energies on r²SCAN+rVV10's structures, with a value for each temperature. The spread is the range of the methods' logarithms. rev-vdW-DF2 and optB88-vdW are close kin, so their agreement shows little. Gases are ideal, with their translation, rigid rotation, symmetry number and spin. Calculated vibrations are r²SCAN+rVV10's harmonic ones, of the whole molecule and of the surface's light atoms that it engages. A small imaginary one counts as real, and any under 50 cm⁻¹ is raised to that. Every site is taken to cover 0.2 nm², to match the calculated one, to ignore its neighbours and to trap each molecule that strikes it while it's empty. Desorption follows from that by detailed balance. “At once” marks a constant over kT/h, about 10¹³ s⁻¹, where this theory fails and no spread is given. A reaction's rate is how fast an unreacted site is converted for good, if that were its only reaction. A product can fall back until its by-product leaves, or until a further step uses it up, which is assumed to take a second. Only the time that a site spends unreacted is counted, so a rate can exceed that step's. A reaction with no barrier, whose product lies below the bound molecule, is taken straight from the gas, with no wait as that molecule, so its rate is an upper limit. An H atom that splits off an arriving molecule on a metal is assumed not to return. The rate includes the wait for a molecule, so it can't exceed the collisions, and methods that all reach that limit may still differ on the barrier. Tunnelling, other conformers and a weakly bound molecule's free gliding are left out, so the spread isn't the whole error. These are single steps on an ideal face, and not rates of growth.", "celsius": [150, 250, 350, 450], "gas_pressure_Pa": 10, "log10_collisions_with_a_site_per_second": [4.3, 4.3, 4.2, 4.2], "the_whole_molecule": {"vibrations": "calculated", "entropy_of_adsorption_J_per_mol_K_at_250_C_and_1_bar": -260, "desorption": {"log10_prefactor_per_second_at_250_C": 21.6, "arrhenius_activation_energy_eV_at_250_C": {"r²SCAN+rVV10": 2.07, "rev-vdW-DF2": 1.56, "optB88-vdW": 1.52}, "log10_rate_constant_per_second": {"r²SCAN+rVV10": [-3.0, 1.7, 4.9, 7.1], "rev-vdW-DF2": [3.0, 6.6, 9.0, 10.7], "optB88-vdW": [3.5, 7.0, 9.3, 11.0], "spread": [6.5, 5.3, 4.4, 3.9]}}, "log10_share_of_sites_taken_if_it_did_not_react": {"r²SCAN+rVV10": [0.0, 0.0, -0.7, -3.0], "rev-vdW-DF2": [0.0, -2.3, -4.7, -6.5], "optB88-vdW": [-0.1, -2.7, -5.1, -6.8], "spread": [0.1, 2.7, 4.4, 3.8]}}, "reactions": [{"equation": "SiH(NMe₂)₃ → Si(NMe₂)₃* + H*", "note": "No barrier was found on the path to its product, so its rate is an upper limit.", "vibrations": "calculated", "log10_chance_that_a_colliding_molecule_reacts_before_it_leaves": {"r²SCAN+rVV10": [0.0, 0.0, 0.0, 0.0], "rev-vdW-DF2": [0.0, 0.0, 0.0, 0.0], "optB88-vdW": [0.0, 0.0, 0.0, 0.0], "spread": [0.0, 0.0, 0.0, 0.0]}, "log10_rate_per_site_per_second": {"r²SCAN+rVV10": [4.3, 4.3, 4.2, 4.2], "rev-vdW-DF2": [4.3, 4.3, 4.2, 4.2], "optB88-vdW": [4.3, 4.3, 4.2, 4.2], "spread": [0.0, 0.0, 0.0, 0.0]}}]}, "run_times": ["placing of the adsorbate's starts, by geometry alone: 6 s on 4 vCPUs (AMD EPYC).", "relaxations with a learned potential, and not DFT, 2 runs (93 atoms): 2 to 38 s each on one shared H100.", "anneals by molecular dynamics, and relaxations with a learned potential, and not DFT, 2 runs (93 atoms): 32 to 58 s each on one shared H100.", "search for poses with the learned potential PET-MAD-S 1.6.0 and D3 (93 atoms): 1,007 s on 16 vCPUs (Intel Xeon).", "r²SCAN+rVV10 relaxation, with the learned potential PET-MAD choosing the steps, 8 runs (64 to 93 atoms): 88 to 1,278 s each on 16 vCPUs (AMD EPYC, Intel Xeon).", "r²SCAN+rVV10 single point, with a search for lower electronic states, 5 runs (64 to 93 atoms): 635 to 1,099 s each on 16 vCPUs (AMD EPYC).", "r²SCAN+rVV10 relaxation of a molecule in the DFT code, with the learned potential PET-MAD choosing the steps (29 atoms): 29 s on 8 vCPUs (AMD EPYC).", "r²SCAN+rVV10 single point of a molecule in the DFT code, with a search for lower electronic states (29 atoms): 38 s on 8 vCPUs (AMD EPYC).", "search for the step's paths with the learned potential PET-MAD and D3(BJ), 3 runs (93 atoms): 1,495 to 3,646 s each on 16 vCPUs (AMD EPYC, Intel Xeon).", "r²SCAN+rVV10 search for saddles and their ends in the DFT code, with the learned potential PET-MAD choosing the steps (93 atoms): 746 s on 32 vCPUs (AMD EPYC).", "rev-vdW-DF2 single point of a molecule in the DFT code, with a search for lower electronic states (29 atoms): 69 s on 8 vCPUs (Intel Xeon).", "optB88-vdW single point of a molecule in the DFT code, with a search for lower electronic states (29 atoms): 75 s on 8 vCPUs (Intel Xeon).", "RPBE single point of a molecule in the DFT code, with a search for lower electronic states (29 atoms): 39 s on 8 vCPUs (Intel Xeon).", "rev-vdW-DF2 single point, with a search for lower electronic states, 3 runs (64 to 93 atoms): 237 to 948 s each on 16 vCPUs (AMD EPYC, Intel Xeon).", "optB88-vdW single point, with a search for lower electronic states, 3 runs (64 to 93 atoms): 221 to 1,353 s each on 16 vCPUs (AMD EPYC, Intel Xeon).", "RPBE single point, with a search for lower electronic states, 3 runs (64 to 93 atoms): 198 to 1,208 s each on 16 vCPUs (AMD EPYC, Intel Xeon).", "r²SCAN+rVV10 force constants by finite differences in the DFT code, 6 runs (93 atoms): 2,424 to 5,352 s each on 16 vCPUs (AMD EPYC, Intel Xeon).", "r²SCAN+rVV10 force constants by finite differences in the DFT code (29 atoms): 1,617 s on 8 vCPUs (AMD EPYC)."]}